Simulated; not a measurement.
{"formula": "KAu2AsS4", "space_group": "I222", "property": "orbital make-up of the electronic states", "method": {"name": "r²SCAN+rVV10, with Löwdin's projections of the states", "program": "our DFT code", "known_error": "In our tests on 61 crystals, our DFT code and VASP agreed within 0.05 eV on a centre and 1 point on a share nine times in ten, but another choice of orbitals often changes a share by 10 to 60% of itself, and typically moves a centre by 0.1 eV, or by 0.3 for an early metal's d and 0.7 for a metal's p."}, "notes": ["Our DFT code projects the states on free atoms' orbitals, made orthogonal by Löwdin's method, and our own script averages over energy, so counts and shares are approximate.", "A shell's centre is the mean energy of the middle 80% of its filled states, over all its element's atoms, and its marks are the means around their 10% and 90% points. Its count includes its share of the bonds, so a formally empty shell has one too.", "Energies are from the valence-band top, and states are counted down to −12 eV, or −17 for K 3p, As 4s, As 4p and S 3p. A shell may have gaps between its marks, so its centre is a mean and needn't be a level. Weight in a distant band can pull a mark far out, and the centre too.", "The shares of the highest filled and the lowest empty state are means over any states that are degenerate with them. Those within 0.3 eV can differ, since a flatter band nearby can outweigh that state.", "The rest of the states lies in shells that aren't named, such as most elements' outer s, or in no orbital, as between the atoms. Most metals' empty p shells aren't projected on, so their neighbours' counts and shares take in part of that weight.", "These states are calculated without spin–orbit coupling, which would split Au 5d."], "caution": "The crystal's structure or ground state is in some doubt; see the notes after the results.", "values": {"filled_shells": {"K 3p": {"electrons_per_atom": 6.0, "centre_eV": -13.64, "lower_mark_eV": -13.9, "upper_mark_eV": -13.4}, "Au 5d": {"electrons_per_atom": 9.6, "centre_eV": -3.4, "lower_mark_eV": -5.3, "upper_mark_eV": -1.7}, "As 4s": {"electrons_per_atom": 1.4, "centre_eV": -13.51, "lower_mark_eV": -16.3, "upper_mark_eV": -8.3}, "As 4p": {"electrons_per_atom": 2.7, "centre_eV": null, "lower_mark_eV": null, "upper_mark_eV": -3.2}, "S 3p": {"electrons_per_atom": 4.6, "centre_eV": -3.43, "lower_mark_eV": -6.6, "upper_mark_eV": -1.2}}, "shares_within_0.3_eV_of_the_valence_band_top_percent": {"S 3p": 39, "Au 5d": 31, "As 4p": 1, "the rest": 29}, "shares_within_0.3_eV_of_the_conduction_band_bottom_percent": {"S 3p": 61, "As 4s": 21, "Au 5d": 4, "As 4p": 1, "the rest": 12}, "shares_of_the_highest_filled_state_percent": {"S 3p": 37, "Au 5d": 30, "As 4p": 1, "the rest": 32}, "shares_of_the_lowest_empty_state_percent": {"S 3p": 62, "As 4s": 20, "Au 5d": 8, "the rest": 11}}, "structure": {"cell": {"a": 6.229, "b": 7.889, "c": 8.194}, "sites": [["K", "2a", 0, 0, 0], ["Au", "4j", 0, 0.5, 0.1799], ["As", "2c", 0, 0, 0.5], ["S", "8k", 0.1949, 0.1664, 0.3418]], "relaxed_in": "r²SCAN+rVV10", "starting_structure": "a calculated one from the Alexandria database"}, "ground_state": {"method": "r²SCAN+rVV10", "program": "our DFT code", "energy_above_hull_meV_per_atom": 50, "magnetic_order": "none"}, "notes_on_the_results": {"notes": ["Part of As 4p lies far down, among the s bands, which pull its lower mark down to −13.9 eV, and can pull its centre too, which comes out at −7.52 eV, so neither is given as a value.", "The highest energy at which K 3p holds most of the states is −13.50 eV, with no empty range between that and the next filled states.", "The remaining notes are on the crystal's structure and ground state.", "At its size, the gap in r²SCAN+rVV10 is typically 20 to 40% too narrow, by our tests, and can be under half the real one."]}, "run_times": {"this_property": ["Our DFT code, r²SCAN+rVV10 single point with density of states (8 atoms, 5×5×5 k-mesh, 11×11×11 k-mesh for the density of states): 33 s on 16 vCPUs (Intel Xeon)."]}}